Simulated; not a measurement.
{"formula": "Fe2Ni9Rh", "space_group": "P4/mmm", "property": "magnetocrystalline anisotropy and orbital moments", "method": {"name": "r²SCAN with spin–orbit coupling, in the projected form, by second variation, summed by tetrahedra", "program": "dft", "known_error": "On 20 ferromagnetic metals in our tests, given their measured structures and orders, it had the measured easy direction for 16 and the anisotropy constant within a factor of two for 10, but another order can reverse its sign. r²SCAN has no unique form for spins that can tilt. On 60 random magnets with small cells, in the DFT code but with smearing, older PAW data and coarser k-meshes, the spin–orbit part in its multicollinear form, which we trust less, differed from the projected form's by a median of 21%, and had the other sign for 6. In the projected form, second variation came within 10% of self-consistent runs for 56 of the 58 of those that had both."}, "notes": ["The anisotropy is for 0 K, and includes the dipolar energy. We haven't tested the orbital moments against measurements.", "An element's sites are numbered as they come in the structure.", "The remaining notes are on the crystal's structure and ground state.", "r²SCAN puts the magnetic metals Cr, Fe and Co too low in energy beside many of their compounds, so one that has been made can seem unstable, most of all where that element is among its competing phases.", "r²SCAN can give a metal moments that are too large, or that the real one lacks, and can choose the wrong order."], "caution": "The crystal's structure or ground state is in some doubt; see the notes after the results.", "structure": {"cell": {"a": 3.539, "c": 10.621}, "sites": [["Fe", "2g", 0, 0, 0.3359], ["Ni", "1c", 0.5, 0.5, 0], ["Ni", "2e", 0, 0.5, 0.5], ["Ni", "2h", 0.5, 0.5, 0.3357], ["Ni", "4i", 0, 0.5, 0.1722], ["Rh", "1a", 0, 0, 0]], "relaxed_in": "r²SCAN", "starting_structure": "a calculated one from the Alexandria database"}, "values": {"anisotropy_constant_MJ_per_m3": -1.67, "anisotropy_energy_meV_per_magnetic_atom": -0.13, "easy_plane_at_right_angles_to": "c", "direction_is_clear_of_the_k_point_error": true, "field_that_turns_it_out_of_the_plane_T": 3.4, "spin_magnetisation_T": 1.23, "orbital_moments_μB": {"spins along c": {"Fe": 0.052, "Ni1": 0.056, "Ni2": 0.045, "Ni3": 0.046, "Ni4": 0.052, "Rh": 0.084}, "spins along a": {"Fe": 0.055, "Ni1": 0.073, "Ni2": 0.044, "Ni3": 0.048, "Ni4": 0.047, "Rh": 0.098}}}, "ground_state": {"method": "r²SCAN", "program": "dft", "energy_above_hull_meV_per_atom": 18, "magnetic_order": "ferromagnetic"}, "notes_on_the_results": {"notes": ["Spin–orbit coupling is added to the collinear state by second variation. In r²SCAN the spin moments within atomic spheres are Fe 3.17, Ni1 0.93, Ni2 0.82, Ni3 0.83, Ni4 0.86, Rh 0.84 μB. The magnetic atoms are taken to be those of Fe, Ni1, Ni2, Ni3 and Ni4.", "The spins lie in the plane at right angles to c. Along c they cost 0.126 meV per magnetic atom more, so K = −1.67 MJ/m³, to within about 0.18 from the k-points and how they are summed.", "In meV per magnetic atom, the energy along a less that along c is made of −0.096 from spin–orbit coupling in second variation with smearing, −0.028 from removing the smearing and −0.002 from the dipolar fields between the atoms (without a sample's shape). Half the change in each element's spin–orbit energy is Fe −0.017, Ni +0.018, Rh −0.092. That splits what two elements cause together equally between them, and would add up to the first part if second order were exact.", "Orbital moments are means over a site's atoms, projected on orthogonalised (Löwdin) atomic orbitals, in second variation, and positive where parallel to the atom's spin.", "As a magnet it has no easy axis, and so no magnetic hardness.", "The dipolar part is summed over the spin density of the run without spin–orbit coupling. It leaves out each atom's field on itself, taking an atom to be all the points that lie nearest to it.", "In its projected form, r²SCAN sees the spin density only along the direction that is being tested, so a tilt of the spins away from that direction has no exchange field.", "The finest k-mesh has 7,776 points. The directions' energies are summed on it by tetrahedra, which have no smearing but converge more slowly with the k-mesh. The density, the spin and orbital moments and the elements' shares have a Gaussian smearing of 0.1 eV. The PAW data and the cutoff, of 561 eV, are the defaults of the DFT code.", "The remaining notes are on the crystal's structure and ground state.", "The ground state leaves out spin–orbit coupling, which is strong on Rh, and can change or remove the moments, and with them the order and any gap."]}, "run_times": {"this_property": ["r²SCAN single point (12 atoms, 288 k-points, spin-polarised): 34 s on 4 vCPUs (Intel Xeon).", "NumPy and SciPy, dipolar sum over the spin density: 7 s on 4 vCPUs (Intel Xeon).", "r²SCAN single point with force-theorem magnetic anisotropy, continued from the converged state, 2 runs (12 atoms, 288 k-points, spin-polarised): 5.0 min (2,304-point k-mesh for the non-self-consistent bands) and 9.5 min (7,776-point k-mesh for the non-self-consistent bands) on 4 vCPUs (Intel Xeon).", "Together these used 61 vCPU-minutes."]}}